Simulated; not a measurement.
{"formula": "Sr3InTi2O9", "space_group": "P-3m1", "property": "magnetic ordering temperature, exchange couplings and magnons", "method": {"name": "r²SCAN linear response, with a classical Monte Carlo", "program": "The DFT code and UppASD 6.0.2"}, "notes": ["These values belong to the calculated collinear order, which may well not be the real one, and another order would have others.", "The spins are turned slightly, with all the electrons free to relax, and the energy is mapped on E = −Σ J e·e over pairs of unit vectors, so a positive J favours parallel spins.", "The Curie–Weiss temperature is much rougher than an ordering temperature, and can have the wrong sign where couplings compete.", "A coupling's neighbours are the number of such pairs that an atom of its first site has, on average.", "An element's sites are numbered as they come in the structure.", "The remaining notes are on the crystal's structure and ground state.", "r²SCAN can give a metal moments that are too large, or that the real one lacks, and can choose the wrong order."], "caution": "Some of these results are doubtful; see the notes after them.", "values": {"curie_temperature_K": 65, "mean_field_temperature_K": 106, "curie_weiss_temperature_K": 106, "model_keeps_the_order": true, "magnon_bandwidth_meV": 665, "spin_wave_stiffness_meV_Å2": 297, "exchange_stiffness_pJ_per_m": 0.6, "mean_spins_with_what_they_induce_μB": {"O1": 0.17, "O2": 0.07}, "chief_couplings": [{"pair": "O2–O2", "distance_Å": 2.72, "neighbours": 2, "J_meV": 1.18}, {"pair": "O2–O2", "distance_Å": 2.93, "neighbours": 2, "J_meV": 0.83}, {"pair": "O2–O2", "distance_Å": 3.02, "neighbours": 2, "J_meV": 0.61}, {"pair": "O1–O2", "distance_Å": 2.74, "neighbours": 4, "J_meV": 2.73}, {"pair": "O1–O2", "distance_Å": 3.9, "neighbours": 2, "J_meV": 2.28}, {"pair": "O1–O2", "distance_Å": 3.98, "neighbours": 4, "J_meV": 1.35}, {"pair": "O1–O2", "distance_Å": 4.85, "neighbours": 4, "J_meV": -0.93}, {"pair": "O1–O1", "distance_Å": 2.83, "neighbours": 4, "J_meV": 4.51}, {"pair": "O1–O1", "distance_Å": 4.89, "neighbours": 4, "J_meV": -1.58}, {"pair": "O1–O1", "distance_Å": 5.65, "neighbours": 4, "J_meV": 2.32}, {"pair": "O1–O1", "distance_Å": 5.65, "neighbours": 2, "J_meV": 0.34}]}, "structure": {"cell": {"a": 5.652, "c": 6.956}, "sites": [["Sr", "1a", 0, 0, 0], ["Sr", "2d", "1/3", "2/3", 0.3244], ["In", "1b", 0, 0, 0.5], ["Ti", "2d", "1/3", "2/3", 0.8314], ["O", "3e", 0.5, 0, 0], ["O", "6i", 0.1729, 0.8271, 0.68]], "relaxed_in": "r²SCAN", "starting_structure": "a calculated one from the Alexandria database"}, "ground_state": {"method": "r²SCAN", "program": "dft", "energy_above_hull_meV_per_atom": 78, "magnetic_order": "ferromagnetic", "kind_of_order_is_decided_in_this_method": false}, "notes_on_the_results": {"notes": ["No d or f shell in it has a moment of over 0.25 μB, so the model takes the atoms with the largest moments for its spins. Such moments needn't act as rigid spins, so its temperatures may be far off.", "An oxide or a halide without a gap is often a false metal, whose couplings can be far from the real crystal's.", "In this calculation it is a metal.", "All of one atom's couplings add up to: O1 +36.6, O2 +16.6 meV. The model fades them out between 12 and 24 Å, and each sum is of the faded ones, though the chief couplings are given whole.", "In the model this order is stable against every small turn, so no spiral, canting or other order lies lower.", "Moments this small change their size as they turn, which the model leaves out, so the temperatures may be wrong by a factor of two or more. Couplings that oppose this order cancel 40% of those that favour it. The Monte Carlo's figure is sensitive to errors in that share.", "The magnons are from linear spin-wave theory without anisotropy. Their stiffness is the geometric mean of three principal values that run from 210 to 360 meV Å². The higher magnons would be broadened by the electrons' spin flips. The model holds these small moments at a fixed size, so its magnons may be far off.", "The response is on a k-mesh of 525 points, with a smearing of 0.1 eV.", "A metal's distant couplings converge slowly. In our test on 142 metals of up to 16 atoms, by the force theorem, a k-mesh 1.5 times as fine, with the couplings faded out by 36 Å, changed the mean-field temperature by a median 1%. It changed those stiffnesses and magnon speeds that we would give as values by a median 3%, and one in ten by over 14%, and it reversed the order's stability against small turns in 9 of the metals.", "The remaining notes are on the crystal's structure and ground state.", "The magnetic order is undecided, since the lowest states are too close to rank with confidence.", "The ground state's Fermi level lies about 0.3 eV below a gap of about 3.1 eV, with 1 hole between them for every 15 atoms. The crystal's carriers and moments are those of holes in its anions' p bands. A functional without exact exchange spreads such holes too far, and so can a hybrid on the same symmetric structure. A real crystal would probably trap them, on single anions or in bonds between two, and not be a magnetic metal."]}, "run_times": {"this_property": ["r²SCAN single point (15 atoms, 100 k-points, spin-polarised, light settings): 10 s on 4 vCPUs (AMD EPYC).", "r²SCAN single point with exchange couplings (15 atoms, 525 k-points, spin-polarised): 16 min on 8 vCPUs (Intel Xeon).", "UppASD, classical Heisenberg Monte Carlo temperature scan with the model's ground state and spin waves (9 spins and 12,039 couplings per cell, supercells of some thousands of spins): 6.0 min on 4 vCPUs (Intel Xeon).", "Together these used 2.6 vCPU-hours."]}}